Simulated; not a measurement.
{"formula": "SrCoSn3", "space_group": "I4mm", "property": "optical response and colour of a metal", "method": {"name": "r²SCAN", "program": "dft", "known_error": "In our tests on 21 metals, its reflectance near 633 nm missed the measured one by 4 percentage points in the median, but by 19 to 28 in copper, TiN and AuAl₂, and in an earlier test by 38 in VN."}, "notes": ["The spectrum is that of independent particles, without local fields or spin–orbit coupling. The free electrons' damping isn't calculated, but taken as 0.1 eV. The transitions between bands are smeared by 0.1 eV, and their lifetimes, which would smooth peaks and dips, are left out.", "A reflectance is a flat surface's at normal incidence, and the colour is that of its mirror reflection in daylight. They and ε are means over polarisations. The film is free-standing and has that mean ε, and the sunlight is AM1.5G. The sphere is far smaller than the wavelength, and a value for a range is a mean over photon energy. The dip is the lowest clear local minimum from 390 to 750 nm, and its place is only rough.", "The lowest plasmon is taken as the first energy at which ε₁ rises through zero with an ε₂ under 2, or under 5 if that zero is sharp. The strongest peak of energy loss can lie far higher. Over 8 eV ε₁ often grazes zero, so the plasmon can be many eV wide, and another zero could have counted. Its energy hasn't been tested against measurement.", "The remaining notes are on the crystal's structure and ground state.", "r²SCAN puts the magnetic metals Cr, Fe and Co too low in energy beside many of their compounds, so one that has been made can seem unstable, most of all where that element is among its competing phases. r²SCAN puts grey tin, the reference for Sn, about 0.1 eV per atom too far below white tin, the metal (against the real difference in Mehl et al., arXiv:2010.07168). So a metal's formation energy can be about 0.1 eV too high for each Sn atom, as our fit to measured intermetallics also finds, with a wide scatter. That changes its energy above the hull only where elemental Sn is a competing phase."], "values": {"unscreened_plasma_energy_of_free_electrons_eV": 3.35, "least_unscreened_plasma_energy_over_polarisations_eV": 3.09, "polarisation_of_plasmon_and_onset": "along c", "lowest_plasmon_eV": 13.54, "interband_onset_eV": null, "reflectance_percent": {"450 nm": 49, "550 nm": 53, "633 nm": 60, "650 nm": 60}, "permittivity_at_633_nm": {"ε1": -5.8, "ε2": 22}, "dip_in_reflectance": {"wavelength_nm": 470, "reflectance_percent": 47}, "interband_ε2": {"0.5 eV": 37, "0.75 eV": 31, "1 eV": 51, "1.25 eV": 29, "1.5 eV": 29, "2 eV": 21, "3 eV": 16, "5 eV": 6.8}, "plasmonic_quality_−ε1/ε2_at_633_nm": 0.26, "colour_CIELAB": {"L*": 79, "a*": 5, "b*": 5, "C*": 7}, "sunlight_absorbed_by_an_opaque_piece_percent": 42, "daylight_through_a_10_nm_film_percent": 27, "width_of_hyperbolic_range_eV": 0.0, "absorption_of_a_small_sphere_in_water_um2_per_um3": {"400 to 700 nm": 15, "700 to 1350 nm": 4.5}, "mean_interband_ε2_from_800_to_2500_nm": 35}, "structure": {"cell": {"a": 4.713, "c": 10.904}, "sites": [["Sr", "2a", 0, 0, 0], ["Co", "2a", 0, 0, 0.3359], ["Sn", "2a", 0, 0, 0.5595], ["Sn", "4b", 0, 0.5, 0.2504]], "relaxed_in": "r²SCAN", "starting_structure": "a calculated one, made by putting other elements into a structure from the Materials Project or the Crystallography Open Database and relaxing it with the learned potential PET-OMat"}, "ground_state": {"method": "r²SCAN", "program": "dft", "energy_above_hull_meV_per_atom": 63, "magnetic_order": "none"}, "notes_on_the_results": {"notes": ["The free electrons' plasma energy is 3.35 eV (3.1 across c and 3.8 along c). The plasmon is given for light polarised along c, where the crystal conducts best. That polarisation's ε₁ first rises through zero at 0.70 eV, but with an ε₂ of 29 that is too damped to count as a plasmon. The lowest zero that is sharp, or has little loss, is the plasmon at 13.54 eV.", "Up to 8 eV, the mean ε₂ of the transitions between bands has local peaks of 52 at 1.0 eV and 19 at 3.6 eV. For light polarised along c, the ε₂ of the transitions between bands is already over 1 at 0.3 eV, the lowest energy that is looked at, so no onset is given. A clear window, in which it stays under 1 just above the plasmon, is looked for only where the plasmon lies under 5 eV.", "At 633 nm, by axis, ε is −0.63 + 21i across c and −16 + 25i along c. Depending on the polarisation, it reflects 55% across c and 71% along c, a contrast of 16 points.", "Between 0.5 and 5 eV, a small sphere of it in water absorbs with its most prominent peak at 3.24 eV, where its cross-section for each volume is 25 μm² per μm³ and ε is −0.60 + 13i. By 5 eV that cross-section has risen further, to 77. The sphere's plasmon needs ε₁ near −3.5 and a small ε₂.", "From 1.04 eV to 1.61 eV, ε₁ is negative for one polarisation and positive for another, and that is the widest of several such stretches. But to count as hyperbolic it has to be larger in size than ε₂ in both, and no such range is 0.05 eV wide. Within that stretch it comes nearest at 1.20 eV, where ε is −9.8 + 37i across c and 13 + 24i along c."]}, "run_times": {"this_property": ["r²SCAN single point with independent-particle optics (5 atoms, 512 k-points, 81 bands, k·p interpolation between the k-points): 63 s on 4 vCPUs (AMD EPYC)."]}}